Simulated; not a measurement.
{"formula": "NiRuZnGe", "space_group": "F-43m", "property": "optical response and colour of a metal", "method": {"name": "r²SCAN", "program": "dft", "known_error": "In our tests on 21 metals, its reflectance near 633 nm missed the measured one by 4 percentage points in the median, but by 19 to 28 in copper, TiN and AuAl₂, and in an earlier test by 38 in VN."}, "notes": ["The spectrum is that of independent particles, without local fields or spin–orbit coupling. The free electrons' damping isn't calculated, but taken as 0.1 eV. The transitions between bands are smeared by 0.1 eV, and their lifetimes, which would smooth peaks and dips, are left out.", "A reflectance is a flat surface's at normal incidence, and the colour is that of its mirror reflection in daylight. They and ε are means over polarisations. The film is free-standing and has that mean ε, and the sunlight is AM1.5G. The sphere is far smaller than the wavelength, and a value for a range is a mean over photon energy.", "The lowest plasmon is taken as the first energy at which ε₁ rises through zero with an ε₂ under 2, or under 5 if that zero is sharp. The strongest peak of energy loss can lie far higher. Over 8 eV ε₁ often grazes zero, so the plasmon can be many eV wide, and another zero could have counted. Its energy hasn't been tested against measurement."], "values": {"unscreened_plasma_energy_of_free_electrons_eV": 5.21, "lowest_plasmon_eV": 19.99, "interband_onset_eV": null, "reflectance_percent": {"450 nm": 46, "550 nm": 50, "633 nm": 56, "650 nm": 55}, "permittivity_at_633_nm": {"ε1": -2.0, "ε2": 20}, "interband_ε2": {"0.5 eV": 48, "0.75 eV": 29, "1 eV": 22, "1.25 eV": 20, "1.5 eV": 17, "2 eV": 18, "3 eV": 12, "5 eV": 7.7}, "plasmonic_quality_−ε1/ε2_at_633_nm": 0.1, "colour_CIELAB": {"L*": 76, "a*": 4, "b*": 6, "C*": 7}, "sunlight_absorbed_by_an_opaque_piece_percent": 44, "daylight_through_a_10_nm_film_percent": 30, "absorption_of_a_small_sphere_in_water_um2_per_um3": {"400 to 700 nm": 17, "700 to 1350 nm": 6.7}, "mean_interband_ε2_from_800_to_2500_nm": 26}, "structure": {"cell": {"a": 5.871}, "sites": [["Ni", "4a", 0, 0, 0], ["Ru", "4b", 0.5, 0.5, 0.5], ["Zn", "4c", 0.25, 0.25, 0.25], ["Ge", "4d", 0.75, 0.75, 0.75]], "relaxed_in": "r²SCAN", "starting_structure": "a calculated one from the Open Quantum Materials Database"}, "ground_state": {"method": "r²SCAN", "program": "dft", "energy_above_hull_meV_per_atom": 89, "magnetic_order": "none"}, "notes_on_the_results": {"notes": ["The mean ε₁ first rises through zero at 1.56 eV, but with an ε₂ of 18 that is too damped to count as a plasmon. The lowest zero that is sharp, or has little loss, is the plasmon at 19.99 eV.", "Up to 8 eV, the mean ε₂ of the transitions between bands has local peaks of 49 at 0.5 eV, 14 at 6.3 eV and 18 at 7.2 eV. It is already over 1 at 0.3 eV, the lowest energy that is looked at, so no onset is given. A clear window, in which it stays under 1 just above the plasmon, is looked for only where the plasmon lies under 5 eV.", "Between 0.5 and 5 eV, a small sphere of it in water absorbs with its most prominent peak at 3.80 eV, where its cross-section for each volume is 41 μm² per μm³ and ε is 0.63 + 7.8i. The sphere's plasmon needs ε₁ near −3.5 and a small ε₂."]}, "run_times": {"this_property": ["r²SCAN single point with independent-particle optics (4 atoms, 11×11×11 k-mesh, 58 bands, k·p interpolation between the k-points): 47 s on 4 vCPUs (Intel Xeon)."]}}